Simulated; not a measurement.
{"formula": "SnReF6", "space_group": "Fm-3m", "property": "band gap", "method": {"name": "HSE06, without phonons or spin–orbit coupling", "program": "dft", "known_error": "In our one test on a magnet of a 4d or 5d metal HSE06's gap was about 2 eV wider than the measured one, and in 44 magnetic insulators of 3d metals it missed by 0.7 eV on average."}, "notes": ["Whether the gap is direct is judged in the zone of the magnetic cell, which is twice as large as the crystal's primitive cell and folds its bands.", "Excitations within a partly filled d shell can absorb light far below this gap.", "Spin–orbit coupling, which is left out, may change this gap.", "The remaining notes are on the crystal's structure and ground state.", "The magnetic orders were compared without spin–orbit coupling, which is strong on Re, and can change which is lowest.", "r²SCAN can choose the wrong magnetic order, or give one to a crystal that really has none."], "structure": {"cell": {"a": 8.679}, "sites": [["Sn", "4a", 0, 0, 0], ["Re", "4b", 0.5, 0.5, 0.5], ["F", "24e", 0.2739, 0, 0]], "relaxed_in": "r²SCAN", "starting_structure": "a calculated one, made by putting other elements into a structure from the Materials Project or the Crystallography Open Database and relaxing it with the learned potential PET-OMat"}, "values": {"band_gap_eV": 4.13, "gap_type": "indirect", "least_direct_gap_eV": 4.17, "band_gap_with_spin_orbit_eV": null}, "ground_state": {"method": "r²SCAN", "program": "dft", "energy_above_hull_meV_per_atom": 68, "band_gap_eV": 2.67, "band_gap_with_spin_orbit_eV": 2.24, "magnetic_order": "antiferromagnetic"}, "notes_on_the_results": {"notes": ["HSE06 with spin–orbit coupling isn't set up here for magnets. The change that the coupling makes in r²SCAN would leave a gap of 3.70 eV, but what it does to this partly filled shell there needn't hold in HSE06.", "The remaining notes are on the crystal's structure and ground state.", "Another structure of this formula, one built by analogy with a form of MnSnF₆, in space group R-3, lies 14 meV per atom below the crystal."]}, "run_times": {"this_property": ["HSE06 single point with band energies (16 atoms, 25 k-points, bands at 3 k-points, spin-polarised): 27 s on 16 vCPUs (Intel Xeon)."]}}